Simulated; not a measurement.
{"material": "amorphous Co₇₅B₁₅Fe₁₀", "nominal_atomic_percent": {"B": 15.0, "Co": 75.0, "Fe": 10.0}, "how_its_cells_were_made": "The learned potential PET-OMat-S 1.0 cooled 4 melts of about 100 atoms (starting temperature 2600 to 3100 K) at 72 to 260 K/ps, with its pressure corrected to DFT's, to 45% of their starting temperature, and then to 300 K in a few ps. VASP, in r²SCAN at one k-point, with collinear spin from a ferromagnetic start, then relaxed each glass's atoms and volume at 0 K. So fast a quench leaves more disorder than a real glass has, and the composition may really crystallise or unmix.", "cell": "Number 4 of 4. One cell's values scatter about the glass's.", "atoms_in_the_cell": {"B": 15, "Co": 75, "Fe": 10}, "structure": {"method": "A learned potential's quench, relaxed in r²SCAN by VASP.", "cubic_cell_side_angstrom": 10.073, "positions_angstrom": {"B": [[7.24, 6.49, 4.85], [5.14, 0.61, 4.65], [5.2, 7.73, 8.27], [5.2, 6.34, 10.06], [7.21, 7.47, 3.4], [6.57, 4.13, 3.81], [2.56, 2.56, 7.04], [2.96, 4.53, 9.52], [2.97, 1.57, 1.65], [2.35, 6.2, 6.9], [5.85, 0.44, 3.05], [2.27, 7.37, 9.97], [9.32, 5.99, 0.13], [0.16, 9.99, 9.83], [1.75, 5.08, 2.03]], "Co": [[3.08, 2.57, 8.99], [1.33, 7.13, 2.28], [1.4, 9.29, 6.5], [6.12, 5.9, 8.17], [5.39, 6.32, 4.02], [1.1, 7.08, 8.1], [5.75, 7.27, 1.82], [4.14, 8.2, 10.02], [0.2, 3.08, 4.62], [9.31, 1.19, 6.17], [7.38, 0.89, 7.49], [9.4, 7.25, 3.71], [9.52, 4.99, 8.39], [4.58, 4.06, 4.75], [7.27, 8.55, 7.6], [7.2, 0.61, 4.76], [7.23, 5.59, 0.17], [4.01, 5.97, 6.01], [5.71, 7.41, 6.2], [1.62, 1.27, 5.31], [7.77, 2.81, 4.82], [6.74, 3.59, 1.26], [6.36, 4.79, 5.93], [7.66, 8.44, 5.29], [0.65, 3.26, 1.99], [3.69, 7.92, 2.83], [1.9, 4.59, 7.9], [0.51, 3.05, 6.97], [8.84, 3.77, 0.27], [1.25, 5.57, 0.12], [3.46, 6.08, 1.11], [5.64, 9.78, 8.85], [8.38, 3.61, 6.82], [3.81, 0.53, 10.06], [0.9, 5.14, 3.86], [8.18, 9.61, 10.05], [4.89, 2.13, 1.29], [6.99, 3.61, 8.6], [3.62, 6.19, 8.64], [6.6, 7.86, 9.81], [3.4, 0.56, 7.5], [3.41, 8.16, 7.32], [5.99, 2.34, 6.23], [1.18, 1.12, 7.99], [1.52, 1.26, 0.37], [5.23, 1.96, 8.45], [9.7, 9.46, 4.72], [6.97, 1.58, 9.93], [5.46, 9.85, 6.46], [2.82, 3.6, 1.15], [9.09, 1.8, 8.75], [9.61, 5.41, 1.98], [7.33, 5.59, 2.71], [0.29, 7.94, 0.16], [9.32, 1.49, 1.08], [5.61, 8.76, 3.98], [1.97, 9.21, 9.0], [1.68, 9.06, 3.77], [2.37, 4.07, 5.57], [0.82, 3.22, 9.49], [4.92, 4.28, 9.88], [9.63, 7.71, 6.36], [8.05, 6.14, 6.72], [7.24, 1.47, 2.14], [1.33, 1.13, 2.83], [5.74, 9.67, 1.22], [5.55, 2.36, 3.63], [9.55, 9.45, 7.98], [3.79, 0.44, 3.07], [3.83, 1.88, 5.51], [8.67, 7.22, 8.78], [9.22, 1.31, 3.53], [10.0, 9.38, 2.01], [0.36, 5.4, 6.17], [8.52, 3.44, 2.73]], "Fe": [[1.73, 7.14, 5.15], [4.92, 4.55, 2.33], [2.84, 2.9, 3.46], [7.75, 9.36, 2.79], [3.53, 9.22, 5.2], [4.43, 4.01, 7.39], [8.67, 4.98, 4.61], [8.35, 7.45, 1.41], [2.35, 9.21, 1.34], [3.14, 5.7, 3.61]]}}, "density": {"method": "The volume that VASP's r²SCAN gave after the learned potential's quench.", "known_error": "Against 31 measured amorphous metals it was 3% high on average, and its root-mean-square error in a change was 9%.", "g_per_cm3": 8.35}}